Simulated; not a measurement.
{"formula": "Pd4GeSi", "space_group": "Pnma", "property": "plasma frequency and Fermi velocity", "method": {"name": "r²SCAN", "program": "The DFT code and BoltzTraP2 26.3.1", "known_error": "In our tests on 28 metals, its plasma frequencies missed the measured ones by 13% in the median and were mostly too high, most of all in the magnets Fe and FeSn, at 1.7 and 2.6 times the measured."}, "notes": ["BoltzTraP2 interpolated the bands from 721 irreducible k-points. The sums over the Fermi surface are at 300 K, without spin–orbit coupling. The plasma frequency is Drude's, unscreened. All electrons are taken to have one mean free path λ, which isn't calculated. Correlations that make electrons heavier are left out."], "structure": {"cell": {"a": 6.539, "b": 3.516, "c": 15.275}, "sites": [["Pd", "4c", 0.0095, 0.25, 0.0688], ["Pd", "4c", 0.0675, 0.25, 0.7882], ["Pd", "4c", 0.1109, 0.25, 0.3458], ["Pd", "4c", 0.1371, 0.25, 0.5473], ["Ge", "4c", 0.2447, 0.25, 0.1914], ["Si", "4c", 0.2524, 0.25, 0.9405]], "relaxed_in": "r²SCAN", "starting_structure": "a calculated one from the Alexandria database"}, "values": {"plasma_frequency_eV": 3.6, "rms_fermi_velocity_1e5_m_per_s": 6.18, "resistivity_times_mean_free_path_1e-16_ohm_m2": 24.7, "lowest_plasma_frequency_eV": 3.55, "highest_plasma_frequency_eV": 3.68, "resistivity_times_mean_free_path_along_best_axis_1e-16_ohm_m2": 23.3, "resistivity_times_mean_free_path_along_worst_axis_1e-16_ohm_m2": 26.4}, "ground_state": {"method": "r²SCAN", "program": "dft", "energy_above_hull_meV_per_atom": 2, "magnetic_order": "none"}, "notes_on_the_results": {"notes": ["The plasma frequency is 3.68 eV along b, 3.57 along a and 3.55 along c, with a root mean square of 3.60. On their own k-mesh, these sums have 0.19 states per eV and atom at the Fermi level.", "The resistivity times λ is 23.3 × 10⁻¹⁶ Ω m² along b, 24.5 along a and 26.4 along c, with a harmonic mean of 24.7."]}, "run_times": {"this_property": ["r²SCAN single point with band energies, 8 runs (24 atoms, 140 k-points): from 29 s (bands at 56 k-points) to 2.8 min (bands at 361 k-points) on 16 vCPUs, summing to 13 min.", "BoltzTraP2, band interpolation and Boltzmann transport, 4 runs (24 atoms, 10 bands): from 3 s (56 irreducible k-points) to 7 s (294 irreducible k-points) on 4 vCPUs, summing to 20 s.", "Together these used 3.4 vCPU-hours."]}}